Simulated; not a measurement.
{"formula": "Li8PtO6", "space_group": "R-3", "property": "Seebeck coefficient against doping and temperature", "of": {"carriers": "electrons"}, "method": {"name": "Boltzmann equation at a constant relaxation time, on r²SCAN's bands with spin–orbit coupling", "program": "The DFT code and BoltzTraP2 26.3.1", "known_error": "In our only tests with gaps over 1 eV in r²SCAN, on three oxides and TiCoSb, whose gaps reach 2.2 eV, it fell short of all 14 measured coefficients, typically by a third."}, "notes": ["BoltzTraP2 interpolated the bands from 107 k-points that symmetry leaves distinct, and misses further points near the edges by about 1 meV.", "Each mass is that of one parabolic band with as many electrons and the same conductivity or Seebeck coefficient.", "The values without an axis are for grains of all orientations side by side.", "While one sign of carrier conducts, the coefficient depends on how the relaxation time changes with energy, and not on its length. The second set of values has scattering in proportion to the density of states, which in doped crystals missed measurements by more, nearly always falling short, and sometimes had the wrong sign.", "Doping only moves the Fermi level in the static crystal's bands, which is crude at 10²¹ per cm³. Phonon drag and polarons are left out, and whether the crystal can be so doped or so heated isn't calculated.", "The remaining notes are on the crystal's structure and ground state.", "In our tests on compounds of Rh, Ir, Pd, Pt or Au with oxygen or a halogen, the gap in r²SCAN was typically 30 to 50% narrower than HSE06's, which may itself be too wide."], "caution": "Some of these results are doubtful; see the notes after them.", "values": {"net_doping_per_cm3": [1e+18, 1e+19, 1e+20, 1e+21], "seebeck_coefficient_microvolt_per_K": {"300 K": [-743, -545, -348, -160], "600 K": [-804, -606, -408, -210], "900 K": [-830, -631, -433, -233]}, "seebeck_coefficient_with_scattering_by_density_of_states_microvolt_per_K": {"300 K": [-688, -490, -295, -121], "600 K": [-773, -575, -377, -184], "900 K": [-808, -610, -411, -213]}, "seebeck_coefficient_by_axis_microvolt_per_K": {"a": {"300 K": [-746, -548, -351, -164], "600 K": [-809, -611, -412, -215], "900 K": [-834, -636, -438, -238]}, "c": {"300 K": [-737, -539, -342, -154], "600 K": [-795, -597, -398, -200], "900 K": [-820, -622, -423, -223]}}, "conductivity_over_relaxation_time_1e18_per_ohm_m_s": {"300 K": [0.0079, 0.079, 0.78, 7.2], "600 K": [0.006, 0.06, 0.6, 5.6], "900 K": [0.0046, 0.046, 0.46, 4.3]}, "conductivity_over_relaxation_time_by_axis_1e18_per_ohm_m_s": {"a": {"300 K": [0.0074, 0.074, 0.73, 6.9], "600 K": [0.0058, 0.058, 0.58, 5.5], "900 K": [0.0045, 0.045, 0.45, 4.3]}, "c": {"300 K": [0.0088, 0.088, 0.87, 8.0], "600 K": [0.0064, 0.064, 0.63, 5.9], "900 K": [0.0046, 0.046, 0.46, 4.3]}}, "fermi_level_above_the_conduction_band_bottom_eV": {"300 K": [-0.16, -0.1, -0.04, 0.03], "600 K": [-0.38, -0.26, -0.14, -0.01], "900 K": [-0.62, -0.44, -0.26, -0.07]}, "conductivity_mass_in_electron_masses": {"300 K": [3.6, 3.6, 3.6, 3.9], "600 K": [4.7, 4.7, 4.7, 5.0], "900 K": [6.2, 6.2, 6.2, 6.6]}, "seebeck_mass_in_electron_masses": {"300 K": [6.9, 6.9, 6.9, 6.7], "600 K": [5.6, 5.5, 5.5, 5.2], "900 K": [4.5, 4.5, 4.5, 4.2]}, "highest_power_factor_over_relaxation_time_1e10_W_per_m_K2_s": {"300 K": 19, "600 K": 25, "900 K": 23}, "doping_at_that_power_factor_per_cm3": {"300 K": 9e+20, "600 K": 1e+21, "900 K": 1e+21}, "seebeck_coefficient_at_that_power_factor_microvolt_per_K": {"300 K": -166, "600 K": -210, "900 K": -233}, "gap_of_these_bands_eV": 2.64}, "structure": {"cell": {"a": 5.391, "c": 14.95}, "sites": [["Li", "6c", 0, 0, 0.3424], ["Li", "18f", 0.0172, 0.3158, 0.2158], ["Pt", "3a", 0, 0, 0], ["O", "18f", 0.0122, 0.3168, 0.0803]], "relaxed_in": "r²SCAN", "starting_structure": "a calculated one from the Materials Project"}, "ground_state": {"method": "r²SCAN", "program": "dft", "energy_above_hull_meV_per_atom": 0, "magnetic_order": "none"}, "notes_on_the_results": {"notes": ["The bands have a gap of 2.64 eV, against a gap of 2.67 eV without spin–orbit coupling.", "Within 0.3 eV of their bottom, the conduction bands have minima at the zone-boundary point k = (0, 0.5, 1) (3 valleys) and at a point near k = (0.15, 0.45, 0.1) (6 valleys, 0.25 eV higher). Here k is in the reciprocal axes of the conventional cell. Valleys with a barrier of under 15 meV between them count as one.", "The highest power factor is sought among the dopings of 10¹⁷ to 10²¹ per cm³ that give the coefficient the carriers' own sign, and leave the Fermi level within 0.5 eV of the gap. At 600 and 900 K it is still rising at one of those limits."]}, "run_times": {"this_property": ["r²SCAN+SOC single point with band energies, 2 runs (15 atoms, 81 k-points): 11 s (bands at 71 k-points) and 13 s (bands at 60 k-points) on 16 vCPUs (AMD EPYC).", "BoltzTraP2, band interpolation and Boltzmann transport (15 atoms, 5 bands, 107 irreducible k-points): 5 s on 4 vCPUs (Intel Xeon).", "BoltzTraP2, band interpolation and search for valleys (15 atoms, 5 bands, 107 irreducible k-points): 2 s on 4 vCPUs (Intel Xeon).", "Together these used 6.9 vCPU-minutes."]}}